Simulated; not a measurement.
{"formula": "WO3", "space_group": "P4/nmm", "property": "electric field gradients and quadrupole couplings", "method": {"name": "r²SCAN", "program": "dft", "known_error": "In our tests on 74 crystals, 83 quadrupole couplings of various elements lay typically 10% from the measured ones, and within 25% four times in five, though small ones can be far off."}, "notes": ["The gradients are for atoms at rest. Vzz is the tensor's principal value of largest size. A coupling is the size of eQVzz/h, for the isotope's tabulated quadrupole moment Q (Stone, IAEA, INDC(NDS)-0833, 2021). A site's number counts its element's sites in the structure's order.", "Spin–orbit coupling is left out, which can move the gradients at and beside W. In our tests it moved some heavy elements' by next to nothing, and Bi's in Bi₂Se₃ by over half.", "We haven't compared a gradient at W with measurement, so the known error doesn't cover it.", "The remaining notes are on the crystal's structure and ground state.", "A real form can lie above another if it is made at high pressure or temperature. DFT can also misrank two forms, as r²SCAN puts rutile above anatase, and hcp Co above bcc."], "caution": "The crystal's structure or ground state is in some doubt; see the notes after the results.", "values": {"sites": {"W": {"Vzz_1e21_V_per_m2": 23.7, "asymmetry": 0.0}, "O1": {"Vzz_1e21_V_per_m2": 1.62, "asymmetry": 0.0, "Vzz_axis": "along c (towards a neighbouring W)", "isotope": "17O", "quadrupole_coupling_size_MHz": 1.0, "highest_NQR_line_MHz": 0.3}, "O2": {"Vzz_1e21_V_per_m2": 5.1, "asymmetry": 0.29, "Vzz_axis": "at right angles to c (towards a neighbouring W)", "isotope": "17O", "quadrupole_coupling_size_MHz": 3.16, "highest_NQR_line_MHz": 0.932}}}, "structure": {"origin_choice": 2, "cell": {"a": 5.301, "c": 3.969}, "sites": [["W", "2c", 0.25, 0.25, 0.0699], ["O", "2c", 0.25, 0.25, 0.5082], ["O", "4d", 0, 0, 0]], "relaxed_in": "r²SCAN", "starting_structure": "a calculated one from the Materials Project"}, "ground_state": {"method": "r²SCAN", "program": "dft", "energy_above_hull_meV_per_atom": 10, "magnetic_order": "none"}, "notes_on_the_results": {"notes": ["By Löwdin's projections, O1's p orbital along the axis of Vzz holds 1.57 electrons, and the two across it 1.61 each on average; O2's p orbital along the axis of Vzz holds 1.55 electrons, and the two across it 1.67 each on average. These counts move charge from anions to cations, so they compare only between sites with like neighbours, and to about 0.03 electron. So small an imbalance says little about the gradient.", "The remaining notes are on the crystal's structure and ground state.", "The crystal lies 10 meV per atom above another structure of this formula, a measured one (COD 2106293) in space group P-1.", "At its size, the gap in r²SCAN is typically 20 to 40% too narrow, by our tests, and can be under half the real one."]}, "run_times": {"this_property": ["r²SCAN single point with electric field gradients (8 atoms, 350 k-points): 5 s on 4 vCPUs (AMD EPYC).", "r²SCAN single point (8 atoms, 350 k-points): 6 s on 4 vCPUs (AMD EPYC).", "Together these used 44 vCPU-seconds."]}}